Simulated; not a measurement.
{"material": "HfO2 with La on 12.5% of the cation sites and compensating vacancies on 3.12% of the O sites, with the dopants filling adjacent cation planes in turn, normal to the polar phase's b axis, stress-free", "wanted": "its permittivity, stiffness and piezoelectric constants", "series": ["HfO2 with 4 La on cation sites and 2 anion vacancies, in a cell of 32 formula units, stress-free: the dopants' arrangement changes", "HfO2 with 4 X on cation sites and 2 anion vacancies, in a cell of 32 formula units, with the dopants filling adjacent cation planes in turn, normal to the polar phase's b axis, stress-free: the element X changes", "HfO2 with 2n La on cation sites and n anion vacancies, in a cell of 32 formula units, with the dopants filling adjacent cation planes in turn, normal to the polar phase's b axis, stress-free: the number n changes"], "method": "Plane-wave PAW DFT in our DFT code, at 0 K, in a neutral periodic cell of 32 formula units, Hf28La4O62, with a smooth cutoff centred at 570 eV (510 in HSE06). Structures were searched with the learned potential PET-MAD, and relaxed on the forces of r²SCAN+rVV10. Vacancies and guest anions are on the lowest sites that a search of each stress-free phase found. The search for the tetragonal phase leans against forms in which Hf and Zr lose their eighth bond, so such a form can lie lower. The cell's edges are relaxed and its angles held, but for the monoclinic one. Values in r²SCAN, PBEsol, LDA and HSE06 are each relaxed again in that functional, on its own lattice. Gaps are between the last filled and the first empty level on four k-points that include Γ, after a search for lower electronic states. Optical permittivities and Born charges are by perturbation theory, on k-points that our DFT code refines. The ions' harmonic response, the stiffness and the Berry phases are by finite differences on the k-point (¼, ¼, ¼), and in HSE06 on those four points.", "definitions": "Permittivities are relative and at fixed strain, stiffnesses are at fixed field, and piezoelectric constants are the proper ones. All are those of one domain, with no part from moving walls, hopping defects or a change of phase. Axes 1, 2 and 3 are x, y and z, which lie along or near each cell's a, b and c. In the polar phase a is the long axis, and c points along the polarisation as counted from the fluorite structure. The tetragonal phase has a cell like the fluorite's, and its fourfold axis is that of its largest shift, which is usually a. d33f is along c, with the plane across it clamped. A mean is a third of the trace. The effective polar frequency is that at which one vibration with all the Born charges' strength would give the ions' part of the permittivity. The shifts are means along axis 3, for a field or a strain along it, and linearity is tested only there. Coordinations are Hoppe's effective ones.", "known_errors": ["Mean errors of r²SCAN+rVV10 against measurements at room temperature, with marks that were set beforehand: monoclinic and polar fluorites' static permittivity, 17% on 4 values (mark 25%); bulk yttria-stabilised zirconia's static permittivity, 21% on 4 values (mark 20%) and 44% on 1 change with doping, which misses; doped tetragonal and cubic films' static permittivity, 41% on 6 values (mark 25%), which misses; yttria-stabilised zirconia's optical permittivity, 9% on 1 value (mark 10%).", "For HfO2 and its alloys alone, the sizes were off by these amounts: static permittivity −31 to +145% (8 values).", "For ZrO2 and its alloys alone, the sizes were off by these amounts: static permittivity −11 to +27% (6 values); optical permittivity +9% (1 value).", "Laboratories differ by up to about half on these permittivities. Stiffnesses, piezoelectric constants, strained films and uncompensated vacancies weren't checked against measurements.", "Against denser k-meshes, in one or two doped cells, the semilocal permittivities, stiffnesses and e33 moved by 0.2% at most, and the shears' e by under 2%, but the one k-point splits tetragonal HfO2's two equal principal values by up to 6%.", "In 16 polar cells VASP, along our DFT code's patterns of shifts, differed on average by 2.9% in the ions' part of ε33, 3.7% in e33 and 0.6% in C33.", "In 3 doped hafnias, the standard deviation between two or three quasi-random arrangements was 0 to 2% in the monoclinic phase's mean static permittivity, 1 to 5% in the polar one's, 18 to 39% in the tetragonal one's and 7 to 43% in e33.", "In 5 doped zirconias, the standard deviation between two or three quasi-random arrangements was 0 to 1% in the monoclinic phase's mean static permittivity, 1 to 10% in the polar one's, 2 to 7% in the tetragonal one's and 3 to 32% in e33."], "doubts": ["Some of these results are doubtful; see the notes after them."], "phases": {"polar orthorhombic (Pca2₁)": {"mean_static_permittivity": {"r²SCAN+rVV10": 23.1, "r²SCAN": 24.0, "PBEsol": 24.7, "LDA": 26.2, "HSE06": 23.5}, "static_permittivity_11_22_33": {"r²SCAN+rVV10": [20.8, 22.9, 25.5], "r²SCAN": [21.6, 24.0, 26.3], "PBEsol": [22.2, 24.7, 27.1], "LDA": [22.4, 23.8, 32.3], "HSE06": [21.3, 23.2, 26.0]}, "mean_optical_permittivity": {"r²SCAN+rVV10": 4.67, "r²SCAN": 4.64, "PBEsol": 5.06, "LDA": 5.09, "HSE06": 4.34}, "e33_C_per_m2": {"r²SCAN+rVV10": -1.53, "r²SCAN": -1.46, "PBEsol": -1.44, "LDA": -2.26, "HSE06": -1.43}, "e31_C_per_m2": {"r²SCAN+rVV10": -1.39, "r²SCAN": -1.8, "PBEsol": -1.16, "LDA": 0.43, "HSE06": -1.71}, "e32_C_per_m2": {"r²SCAN+rVV10": -1.59, "r²SCAN": -1.59, "PBEsol": -1.47, "LDA": -1.68, "HSE06": -1.49}, "e15_C_per_m2": {"r²SCAN+rVV10": -0.18, "r²SCAN": -0.33, "PBEsol": -0.15, "LDA": 0.26, "HSE06": -0.39}, "e24_C_per_m2": {"r²SCAN+rVV10": 0.43, "r²SCAN": 0.39, "PBEsol": 0.49, "LDA": 0.69, "HSE06": 0.31}, "d33_pm_per_V": {"r²SCAN+rVV10": -2.8, "PBEsol": -2.9, "LDA": -9.2, "HSE06": -2.4}, "d31_pm_per_V": {"r²SCAN+rVV10": -2.1, "r²SCAN": -4.3, "PBEsol": -1.5, "LDA": 9.2, "HSE06": -4.4}, "d32_pm_per_V": {"r²SCAN+rVV10": -2.8, "r²SCAN": -2.4, "PBEsol": -2.8, "LDA": -5.9, "HSE06": -2.0}, "d15_pm_per_V": {"r²SCAN": -4.9, "PBEsol": -2.0, "LDA": 6.1, "HSE06": -6.2}, "d24_pm_per_V": {"r²SCAN+rVV10": 4.9, "r²SCAN": 4.5, "PBEsol": 6.0, "LDA": 9.8, "HSE06": 3.6}, "d33f_pm_per_V": {"r²SCAN+rVV10": -4.41, "r²SCAN": -4.28, "PBEsol": -4.29, "LDA": -7.05, "HSE06": -4.15}, "C11_C22_C33_GPa": {"r²SCAN+rVV10": [340, 353, 360], "r²SCAN": [310, 350, 358], "PBEsol": [322, 343, 349], "LDA": [336, 363, 357], "HSE06": [296, 358, 362]}, "C23_C13_C12_GPa": {"r²SCAN+rVV10": [123, 112, 136], "r²SCAN": [119, 98, 122], "PBEsol": [121, 111, 133], "LDA": [130, 147, 159], "HSE06": [118, 90, 117]}, "C44_C55_C66_GPa": {"r²SCAN+rVV10": [86, 75, 100], "r²SCAN": [84, 68, 95], "PBEsol": [80, 69, 93], "LDA": [80, 72, 96], "HSE06": [84, 64, 93]}, "Hill_bulk_and_shear_moduli_GPa": {"r²SCAN+rVV10": [199, 96], "r²SCAN": [187, 93], "PBEsol": [193, 90], "LDA": [214, 88], "HSE06": [183, 92]}, "gap_eV": {"r²SCAN+rVV10": 3.8, "r²SCAN": 3.9, "PBEsol": 3.48, "LDA": 3.42, "HSE06": 5.07}, "lattice_constants_A": {"r²SCAN+rVV10": [5.272, 5.109, 5.123], "r²SCAN": [5.29, 5.122, 5.138], "PBEsol": [5.265, 5.105, 5.119], "LDA": [5.216, 5.065, 5.074], "HSE06": [5.288, 5.125, 5.14]}, "what_explains_them_in_r²SCAN+rVV10": {"volume_per_cation_site_A3": 34.49, "density_g_per_cm3": 9.847, "by_element": {"La": {"coordination": 6.8, "bond_A": 2.392, "bader_charge_e": 2.13, "mean_born_charge_e": 4.25, "shift_against_O_pm_per_MV_per_cm": 1.07, "shift_against_O_pm_per_percent_of_strain": -1.84}, "Hf": {"coordination": 6.5, "bond_A": 2.13, "bader_charge_e": 2.72, "mean_born_charge_e": 5.15, "shift_against_O_pm_per_MV_per_cm": 0.9, "shift_against_O_pm_per_percent_of_strain": -1.0}, "O": {"coordination": 3.3, "bond_A": 2.143, "bader_charge_e": -1.37, "mean_born_charge_e": -2.6}}, "largest_shear_stress_that_the_held_shape_leaves_GPa": 0.9, "anions'_mean_polar_shift_A": 0.257, "vacancies'_and_guest_anions'_sites": [{"what": "anion vacancy", "bonded_sites": ["Hf", "La", "La"], "nearest_dopant_A": 2.1, "nearest_vacancy_A": 3.0}, {"what": "anion vacancy", "bonded_sites": ["Hf", "Hf", "La"], "nearest_dopant_A": 2.0, "nearest_vacancy_A": 3.0}], "effective_polar_frequency_per_cm": 282, "ions'_part_of_the_permittivity_33": {"linear": 20.9, "between fields of ±1 MV/cm": 21.0}, "with_the_ions_clamped": {"e33_C_per_m2": 0.49, "C33_GPa": 419}, "ions'_part_of_e33_C_per_m2": {"linear": -2.02, "between strains of ±0.5%": -2.02}}}, "tetragonal (P4₂/nmc)": {"mean_static_permittivity": {"r²SCAN+rVV10": 28.6, "r²SCAN": 30.2, "PBEsol": 30.8, "LDA": 28.9, "HSE06": 29.8}, "static_permittivity's_principal_values": {"r²SCAN+rVV10": [26.7, 28.0, 31.0], "r²SCAN": [27.1, 30.9, 32.6], "PBEsol": [28.7, 30.2, 33.4], "LDA": [27.1, 28.0, 31.7], "HSE06": [27.1, 30.3, 32.1]}, "mean_optical_permittivity": {"r²SCAN+rVV10": 4.71, "r²SCAN": 4.68, "PBEsol": 5.12, "LDA": 5.14, "HSE06": 4.39}, "Hill_bulk_and_shear_moduli_GPa": {"r²SCAN+rVV10": [212, 78]}, "gap_eV": {"r²SCAN+rVV10": 4.32, "r²SCAN": 4.34, "PBEsol": 3.81, "LDA": 3.81, "HSE06": 5.48}, "lattice_constants_A": {"r²SCAN+rVV10": [5.162, 5.155, 5.131], "r²SCAN": [5.181, 5.167, 5.143], "PBEsol": [5.155, 5.148, 5.127], "LDA": [5.104, 5.106, 5.085], "HSE06": [5.178, 5.166, 5.142]}, "share_of_Hf_and_Zr_with_eight_bonds_of_those_that_vacancies_allow": {"r²SCAN+rVV10": 0.33, "r²SCAN": 0.33, "PBEsol": 0.33, "LDA": 0.33, "HSE06": 0.33}, "what_explains_them_in_r²SCAN+rVV10": {"volume_per_cation_site_A3": 34.13, "density_g_per_cm3": 9.953, "by_element": {"La": {"coordination": 7.8, "bond_A": 2.45, "bader_charge_e": 2.15, "mean_born_charge_e": 4.22, "shift_against_O_pm_per_MV_per_cm": 1.01}, "Hf": {"coordination": 6.7, "bond_A": 2.139, "bader_charge_e": 2.72, "mean_born_charge_e": 5.21, "shift_against_O_pm_per_MV_per_cm": 1.06}, "O": {"coordination": 3.3, "bond_A": 2.157, "bader_charge_e": -1.37, "mean_born_charge_e": -2.63}}, "largest_shear_stress_that_the_held_shape_leaves_GPa": 1.4, "anions'_mean_tetragonal_shift_along_a_b_c_A": [0.16, 0.07, 0.05], "vacancies'_and_guest_anions'_sites": [{"what": "anion vacancy", "bonded_sites": ["Hf", "Hf", "Hf", "La"], "nearest_dopant_A": 2.4, "nearest_vacancy_A": 4.0}, {"what": "anion vacancy", "bonded_sites": ["Hf", "Hf", "Hf", "La"], "nearest_dopant_A": 2.4, "nearest_vacancy_A": 4.0}], "effective_polar_frequency_per_cm": 249, "ions'_part_of_the_permittivity_33": {"linear": 25.4, "between fields of ±1 MV/cm": 25.6}}}, "monoclinic (P2₁/c)": {"mean_static_permittivity": {"r²SCAN+rVV10": 19.4, "r²SCAN": 20.0, "PBEsol": 20.3, "LDA": 19.2, "HSE06": 19.2}, "static_permittivity's_principal_values": {"r²SCAN+rVV10": [16.7, 19.8, 21.5], "r²SCAN": [17.2, 20.5, 22.2], "PBEsol": [17.7, 20.8, 22.4], "LDA": [16.8, 19.6, 21.2], "HSE06": [16.8, 19.7, 21.2]}, "mean_optical_permittivity": {"r²SCAN+rVV10": 4.55, "r²SCAN": 4.51, "PBEsol": 4.92, "LDA": 4.96, "HSE06": 4.23}, "Hill_bulk_and_shear_moduli_GPa": {"r²SCAN+rVV10": [187, 85]}, "gap_eV": {"r²SCAN+rVV10": 3.8, "r²SCAN": 3.91, "PBEsol": 3.44, "LDA": 3.35, "HSE06": 5.06}, "lattice_constants_A": {"r²SCAN+rVV10": [5.315, 5.176, 5.205], "r²SCAN": [5.342, 5.197, 5.209], "PBEsol": [5.311, 5.177, 5.204], "LDA": [5.253, 5.129, 5.168], "HSE06": [5.345, 5.208, 5.203]}, "what_explains_them_in_r²SCAN+rVV10": {"angles_deg": [90.0, 90.0, 97.4], "volume_per_cation_site_A3": 35.5, "density_g_per_cm3": 9.568, "by_element": {"La": {"coordination": 6.2, "bond_A": 2.383, "bader_charge_e": 2.13, "mean_born_charge_e": 4.26, "shift_against_O_pm_per_MV_per_cm": 0.75}, "Hf": {"coordination": 6.5, "bond_A": 2.122, "bader_charge_e": 2.71, "mean_born_charge_e": 5.11, "shift_against_O_pm_per_MV_per_cm": 0.59}, "O": {"coordination": 3.3, "bond_A": 2.137, "bader_charge_e": -1.36, "mean_born_charge_e": -2.58}}, "vacancies'_and_guest_anions'_sites": [{"what": "anion vacancy", "bonded_sites": ["Hf", "La", "La"], "nearest_dopant_A": 2.0, "nearest_vacancy_A": 3.9}, {"what": "anion vacancy", "bonded_sites": ["Hf", "Hf", "La"], "nearest_dopant_A": 2.1, "nearest_vacancy_A": 3.9}], "effective_polar_frequency_per_cm": 311, "ions'_part_of_the_permittivity_33": {"linear": 15.1, "between fields of ±1 MV/cm": 15.1}}}}, "changes": {"from": "HfO2 with La on 12.5% of the cation sites and compensating vacancies on 3.12% of the O sites, stress-free", "the polar phase's mean static permittivity": {"r²SCAN+rVV10": -0.6, "r²SCAN": -0.6, "PBEsol": -0.4, "methods_agree_on_the_sign": "no", "note": "In at least one method the other case's polar cell is far from its pure phase."}, "the polar phase's e33, in C/m²": {"r²SCAN+rVV10": -1.2, "r²SCAN": -1.16, "PBEsol": -1.17, "methods_agree_on_the_sign": "yes", "note": "In at least one method the other case's polar cell is far from its pure phase."}, "the polar phase's d33 with its plane clamped, in pm/V": {"r²SCAN+rVV10": -3.59, "r²SCAN": -3.4, "PBEsol": -3.67, "methods_agree_on_the_sign": "yes", "note": "In at least one method the other case's polar cell is far from its pure phase."}, "the tetragonal phase's mean static permittivity": {"methods_agree_on_the_sign": "yes", "note": "In at least one method the other case's tetragonal cell is far from its pure phase and is closer to cubic than to tetragonal."}, "the monoclinic phase's mean static permittivity": {"r²SCAN+rVV10": 0.9, "r²SCAN": 1.0, "PBEsol": 0.9, "LDA": 0.8, "HSE06": 0.9, "methods_agree_on_the_sign": "yes"}}, "r²SCAN+rVV10_structure_of_the_polar_phase": {"cell_A": [[10.543, 0.0, 0.0], [0.0, 10.218, 0.0], [0.0, 0.0, 10.245]], "fractional_positions": {"La": "0.9994 0.0010 0.9882; 0.9972 0.9986 0.5168; 0.7557 0.9936 0.2480; 0.2512 0.0068 0.2509", "Hf": "0.0167 0.7463 0.7481; 0.0113 0.7522 0.2477; 0.9810 0.4954 0.9991; 0.9776 0.4886 0.4997; 0.0073 0.2684 0.7638; 0.0262 0.2945 0.2513; 0.7609 0.9823 0.7420; 0.7359 0.7555 0.9985; 0.7366 0.7553 0.4972; 0.7608 0.4892 0.7493; 0.7628 0.4922 0.2481; 0.7269 0.2569 0.0010; 0.7266 0.2588 0.5021; 0.4844 0.9827 0.9967; 0.4815 0.9837 0.5025; 0.5164 0.7542 0.7498; 0.5116 0.7554 0.2478; 0.4853 0.4895 0.9977; 0.4867 0.4935 0.5032; 0.5160 0.2503 0.7501; 0.5184 0.2625 0.2528; 0.2674 0.9809 0.7564; 0.2349 0.7498 0.0008; 0.2351 0.7510 0.4934; 0.2684 0.4872 0.7495; 0.2727 0.4980 0.2497; 0.2380 0.2599 0.0011; 0.2480 0.2661 0.4983", "O": "0.8610 0.8530 0.8679; 0.8734 0.8340 0.6311; 0.8724 0.8430 0.3785; 0.8778 0.8358 0.1215; 0.9293 0.5808 0.8174; 0.8115 0.5790 0.5655; 0.9336 0.5776 0.3196; 0.8126 0.5843 0.0660; 0.8636 0.3489 0.8759; 0.8855 0.3480 0.6250; 0.8700 0.3457 0.3768; 0.8876 0.3640 0.1262; 0.9368 0.0862 0.7581; 0.7954 0.0840 0.5492; 0.8331 0.1174 0.0715; 0.6165 0.8886 0.8693; 0.6312 0.8887 0.6227; 0.6040 0.8817 0.3821; 0.6237 0.8803 0.1149; 0.6801 0.6518 0.8193; 0.5669 0.6553 0.5734; 0.6852 0.6599 0.3148; 0.5676 0.6490 0.0700; 0.6140 0.3891 0.8741; 0.6312 0.3902 0.6280; 0.6158 0.4057 0.3771; 0.6326 0.3907 0.1254; 0.6828 0.1516 0.8253; 0.5580 0.1562 0.5758; 0.6801 0.1837 0.3263; 0.5734 0.1468 0.0826; 0.3711 0.8456 0.8751; 0.3854 0.8573 0.6291; 0.3701 0.8468 0.3827; 0.3854 0.8499 0.1203; 0.4311 0.5837 0.8182; 0.3142 0.5822 0.5715; 0.4345 0.5895 0.3244; 0.3212 0.5856 0.0712; 0.3644 0.3490 0.8704; 0.3873 0.3536 0.6235; 0.3680 0.3564 0.3712; 0.3850 0.3516 0.1220; 0.4325 0.0823 0.8110; 0.2857 0.0890 0.5766; 0.4335 0.1066 0.3426; 0.3268 0.0915 0.0439; 0.1301 0.8715 0.8655; 0.1438 0.8693 0.6320; 0.1122 0.8712 0.3773; 0.1327 0.8690 0.1233; 0.1794 0.6400 0.8263; 0.0679 0.6411 0.5768; 0.1836 0.6539 0.3180; 0.0670 0.6498 0.0691; 0.1154 0.3884 0.8833; 0.1319 0.3583 0.6298; 0.1300 0.4082 0.3812; 0.1362 0.4043 0.1286; 0.1639 0.1454 0.8391; 0.1080 0.1631 0.3884; 0.1019 0.1626 0.1259"}}, "notes_on_the_results": {"doubts": ["In every method the tetragonal cell has distorted with the cell's own period, and only 33% of the Hf and Zr that could have eight bonds keep them. That can halve its permittivity."]}, "run_times": ["one phase's search with PET-MAD, and its r²SCAN+rVV10 relaxations in our DFT code, 6 runs (94 atoms): 1,016 to 3,656 s each on 8 vCPUs (AMD EPYC, Intel Xeon).", "r²SCAN+rVV10 relaxations and responses to fields and strains, for 3 phases, in our DFT code (94 atoms): 3,202 s on 16 vCPUs (AMD EPYC).", "the phases relaxed again in r²SCAN, in our DFT code, with steps from PET-MAD (94 atoms): 323 s on 8 vCPUs (Intel Xeon).", "r²SCAN relaxations and responses to fields and strains, for 3 phases, in our DFT code (94 atoms): 2,931 s on 16 vCPUs (Intel Xeon).", "the phases relaxed again in PBEsol, in our DFT code, with steps from PET-MAD (94 atoms): 157 s on 8 vCPUs (Intel Xeon).", "PBEsol relaxations and responses to fields and strains, for 3 phases, in our DFT code (94 atoms): 2,157 s on 16 vCPUs (Intel Xeon).", "the phases relaxed again in LDA, in our DFT code, with steps from PET-MAD (94 atoms): 153 s on 8 vCPUs (Intel Xeon).", "LDA relaxations and responses to fields and strains, for 3 phases, in our DFT code (94 atoms): 1,557 s on 16 vCPUs (AMD EPYC).", "HSE06 relaxations and responses to fields and strains, for 3 phases, in our DFT code (94 atoms): 535 s on one H100."]}